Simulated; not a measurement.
{"formula": "Sc4N3", "space_group": "R-3m", "property": "relaxed structure and formation energy", "method": {"name": "r²SCAN", "program": "dft", "known_error": "On compounds other than oxides and halides in our tests, it missed measured formation enthalpies by 0.06 eV per atom and volumes by 1.6% on average. Its competing phases and elements may have used any of our builds. Put on one zero, their energies agreed within 0.13 meV per atom in nine of ten, but about one magnetic run in fifty ended in another state."}, "notes": ["A learned potential took the relaxation's first steps, and DFT finished it. No distortion of lower symmetry was looked for, except any that an order of spins or orbitals brings, so the crystal may be unstable against one.", "The hull is built from a list of measured and predicted phases of these elements, in the same method. Most of those were relaxed by a learned potential and then loosely by DFT, which in a few left the potential's cell as it was.", "In our tests the cohesive energies of 22 transition metals missed by 0.4 eV per atom on average, and a compound carries its elements' errors in proportion.", "The states at the Fermi level are averaged over about 0.1 eV.", "A label such as Sc1 counts that element's sites, in the structure's order.", "The formation energy is relative to hcp Sc (ferromagnetic in r²SCAN, unlike the real metal; the moments lower that metal by about 40 meV per Sc atom) and N₂ molecules.", "Our list of phases has no other structure of this formula, so none was compared."], "values": {"formation_energy_eV_per_atom": -1.875, "energy_above_hull_meV_per_atom": 12, "cohesive_energy_eV_per_atom": 6.23, "band_gap_eV": 0.0, "states_at_fermi_level_per_eV_per_atom": 0.25, "unenhanced_sommerfeld_coefficient_mJ_per_K2_per_mol_of_atoms": 0.6, "density_g_per_cm3": 3.94, "volume_Å3_per_atom": 13.37, "magnetic_order": "none", "dimensions_of_bonding": 3, "is_polar": false, "nearest_neighbours_Å": {"Sc–N": 2.16}, "neighbours": {"Sc1": "3 N at 2.16 Å and 12 Sc (3 at 3.12, 6 at 3.21 and 3 at 3.51 Å)", "Sc2": "6 N (3 at 2.23 and 3 at 2.33 Å) and 12 Sc (3 at 3.11, 3 at 3.12 and 6 at 3.21 Å) [ScN₆ octahedron]", "N1": "6 Sc at 2.23 Å", "N2": "6 Sc (3 at 2.16 and 3 at 2.33 Å)"}, "lowest_mixture_of_other_formulas": [{"formula": "Sc6N5", "space_group": "C2/m", "share_of_atoms": 0.943, "formation_energy_eV_per_atom": -2.002, "structure_is_from": "Alexandria"}, {"formula": "Sc", "share_of_atoms": 0.057}], "energy_above_that_mixture_meV_per_atom": 12}, "structure": {"cell": {"a": 3.207, "c": 31.526}, "sites": [["Sc", "6c", 0, 0, 0.1194], ["Sc", "6c", 0, 0, 0.3729], ["N", "3a", 0, 0, 0], ["N", "6c", 0, 0, 0.249]], "relaxed_in": "r²SCAN", "before_relaxation": {"source": "a calculated one from the Alexandria database", "space_group": "R-3m", "cell": {"a": 3.222, "c": 31.61}, "sites": [["Sc", "6c", 0, 0, 0.1195], ["Sc", "6c", 0, 0, 0.373], ["N", "3a", 0, 0, 0], ["N", "6c", 0, 0, 0.2487]]}}, "notes_on_the_results": {"notes": ["Through its 3 N, Sc1 shares edges with 3 Sc, and corners with 9 Sc (Sc–N–Sc 96 to 174°). Through its 6 N, Sc2 shares edges with 12 Sc, and corners with 6 Sc (Sc–N–Sc 174 to 180°).", "The relaxed crystal is itself among the listed phases, one from Alexandria.", "No lower state came from starting with parallel spins."]}, "run_times": {"relaxation_and_ground_state": ["The learned potential PET-MAD, first guess at the structure, which DFT may not use (7 atoms): 13 s on 4 vCPUs (AMD EPYC).", "r²SCAN single point, 5 runs (7 atoms): from 4 s (98 k-points, spin-polarised) to 8 s (432 k-points, spin-polarised, light settings) on 4 vCPUs, summing to 30 s.", "r²SCAN relaxation (7 atoms, 432 k-points, 5 steps): 24 s on 4 vCPUs (Intel Xeon).", "r²SCAN single point with band energies (7 atoms, 432 k-points, bands at 208 k-points): 13 s on 4 vCPUs (Intel Xeon).", "Together these used 5.3 vCPU-minutes."]}}